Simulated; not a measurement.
{"formula": "SiO2", "space_group": "C222", "property": "dielectric response", "method": {"name": "r²SCAN perturbation theory, at 0 K", "program": "dft", "known_error": "In our tests against measurements, in r²SCAN, electronic permittivities of main-group and closed-shell compounds were typically 4% too high (65 crystals), and static ones under 20 were 4% off (85, mostly measured at room temperature)."}, "notes": ["The indices and the reflectance, at normal incidence, hold well below the gap and above the vibrations, and the polarisability is by Clausius and Mossotti's relation. A single permittivity is a mean over directions, and the single index and the reflectance follow from the mean electronic permittivity. The principal indices are listed lowest first, and the birefringence is their spread.", "Tensors have x along a and y in the plane of a and b, and a Born tensor is that of the atom at its site's listed position, with a row for each direction of the field. An element's sites are numbered in the structure's order.", "The listed frequencies are harmonic, at Γ and transverse, with each degenerate set given once. Stability away from Γ wasn't calculated.", "The static permittivity is for a cell that keeps its shape, so it leaves out any part from a piezoelectric strain.", "The remaining notes are on the crystal's structure and ground state.", "The gap in r²SCAN is typically 20 to 30% too narrow, by our tests."], "caution": "The crystal's structure or ground state is in some doubt; see the notes after the results.", "values": {"static_permittivity": 3.31, "electronic_permittivity": 1.95, "ionic_permittivity": 1.36, "refractive_index": 1.4, "principal_refractive_indices": [1.384, 1.396, 1.408], "birefringence": 0.024, "reflectance_below_the_gap": 0.027, "electronic_polarisability_Å3_per_formula_unit": 3.0, "static_permittivity_tensor": [[3.32, 0, 0], [0, 3.19, 0], [0, 0, 3.43]], "electronic_permittivity_tensor": [[1.95, 0, 0], [0, 1.92, 0], [0, 0, 1.98]], "born_charges_e": [{"site": "Si1", "mean": 3.17, "tensor": [[3.21, 0.05, 0.27], [-0.11, 2.96, -0.14], [-0.14, 0.11, 3.34]]}, {"site": "Si2", "mean": 3.24, "tensor": [[3.63, 0.3, 0.34], [0.25, 2.76, 0.14], [-0.11, -0.09, 3.33]]}, {"site": "Si3", "mean": 3.35, "tensor": [[2.83, 0.35, -0.21], [0.2, 3.86, 0.16], [0.2, -0.01, 3.35]]}, {"site": "Si4", "mean": 3.21, "tensor": [[3.32, 0.46, -0.27], [0.56, 2.98, -0.14], [0.22, 0.1, 3.33]]}, {"site": "O1", "mean": -1.71, "tensor": [[-0.88, 0, 0], [0, -3.2, -0.37], [0, -0.22, -1.06]]}, {"site": "O2", "mean": -1.59, "tensor": [[-2.71, 0, -0.35], [0, -1.02, 0], [-0.21, 0, -1.04]]}, {"site": "O3", "mean": -1.65, "tensor": [[-3.0, 0, -0.42], [0, -0.92, 0], [-0.22, 0, -1.04]]}, {"site": "O4", "mean": -1.55, "tensor": [[-1.73, 0.67, 0], [0.54, -1.83, 0], [0, 0, -1.08]]}, {"site": "O5", "mean": -1.58, "tensor": [[-1.12, -0.17, -0.05], [-0.04, -2.55, -0.01], [0.03, -0.01, -1.06]]}, {"site": "O6", "mean": -1.62, "tensor": [[-1.61, -0.28, -0.77], [-0.31, -0.96, -0.36], [-0.73, -0.33, -2.29]]}, {"site": "O7", "mean": -1.61, "tensor": [[-1.35, 0.18, -0.62], [0.23, -1.21, 0.42], [-0.7, 0.42, -2.27]]}, {"site": "O8", "mean": -1.62, "tensor": [[-1.31, 0.19, 0.64], [0.22, -1.24, -0.38], [0.73, -0.4, -2.32]]}, {"site": "O9", "mean": -1.62, "tensor": [[-1.58, -0.37, 0.79], [-0.38, -1.03, 0.33], [0.72, 0.28, -2.25]]}, {"site": "O10", "mean": -1.66, "tensor": [[-1.84, -1.06, 0.01], [-1.06, -2.09, 0.06], [0.01, 0.03, -1.04]]}], "infrared_active_frequencies_cm-1": [31, 38, 41, 54, 65, 78, 91, 95, 109, 130, 132, 135, 152, 158, 160, 167, 173, 189, 192, 198, 199, 220, 222, 248, 258, 260, 264, 279, 288, 295, 298, 309, 317, 318, 322, 337, 346, 348, 356, 358, 365, 384, 388, 401, 406, 409, 414, 415, 417, 435, 438, 449, 449, 450, 451, 452, 465, 466, 467, 515, 517, 533, 562, 570, 574, 651, 705, 712, 731, 767, 777, 781, 781, 782, 784, 790, 791, 798, 802, 806, 806, 1081, 1081, 1081, 1082, 1082, 1084, 1090, 1094, 1097, 1098, 1102, 1103, 1108, 1108, 1157, 1169, 1174, 1181, 1183, 1191, 1220, 1222, 1225, 1239, 1245, 1246], "permittivity_that_each_adds": [0.01, 0.0, 0.0, 0.0, 0.0, 0.0, 0.0, 0.01, 0.0, 0.0, 0.0, 0.0, 0.0, 0.0, 0.0, 0.01, 0.0, 0.01, 0.0, 0.0, 0.0, 0.0, 0.0, 0.0, 0.0, 0.0, 0.0, 0.0, 0.0, 0.0, 0.0, 0.03, 0.03, 0.0, 0.0, 0.01, 0.01, 0.0, 0.0, 0.0, 0.0, 0.07, 0.0, 0.03, 0.04, 0.01, 0.0, 0.0, 0.01, 0.01, 0.0, 0.04, 0.0, 0.0, 0.03, 0.19, 0.02, 0.14, 0.02, 0.01, 0.0, 0.0, 0.0, 0.07, 0.0, 0.0, 0.0, 0.0, 0.0, 0.0, 0.0, 0.0, 0.01, 0.0, 0.0, 0.0, 0.01, 0.0, 0.0, 0.0, 0.0, 0.0, 0.0, 0.0, 0.0, 0.01, 0.16, 0.0, 0.14, 0.0, 0.12, 0.0, 0.0, 0.0, 0.0, 0.0, 0.0, 0.0, 0.0, 0.0, 0.0, 0.0, 0.0, 0.0, 0.0, 0.01, 0.0], "other_optical_frequencies_cm-1": [69, 71, 84, 100, 143, 185, 225, 242, 275, 316, 334, 357, 370, 387, 407, 419, 436, 453, 460, 559, 624, 711, 777, 788, 793, 801, 810, 817, 1082, 1083, 1095, 1185, 1209, 1242], "highest_polar_longitudinal_frequency_cm-1": 1277}, "measured": ["Measured on SiO2 (amorphous): electronic permittivity 2.13.", "Measured on SiO2 (amorphous): electronic permittivity 2.15 (high-frequency dielectric constant).", "Measured on SiO2 (amorphous): electronic permittivity 2.13 (293 K, square of refractive index).", "Measured on SiO2 (rutile (stishovite), P42/mnm): highest zone-centre phonon 967 cm⁻¹ (Raman scattering).", "Measured on SiO2 (P42/mnm): highest zone-centre phonon 966.2 cm⁻¹ (Raman).", "Measured on SiO2 (amorphous, fused quartz): refractive index 1.46 (visible).", "Measured on SiO2 (α-quartz, P3121): refractive index 1.5442 (at 589.2 nm).", "Measured on SiO2 (quartz (amethyst), P3121): size of the birefringence 0.009 (single crystal).", "Measured on SiO2 (phase not stated): size of the birefringence 0.009.", "Measured on SiO2 (amorphous, fused quartz): static permittivity 3.9 (at 1 MHz).", "Measured on SiO2 (amorphous, vitreous silica): static permittivity 3.8 (293 K).", "Measured on SiO2 (amorphous): static permittivity 3.9 (298 K)."], "structure": {"cell": {"a": 16.459, "b": 20.191, "c": 5.041}, "sites": [["Si", "8l", 0.0927, 0.1204, 0.5584], ["Si", "8l", 0.0922, 0.2782, 0.5646], ["Si", "8l", 0.1857, 0.0756, 0.0547], ["Si", "8l", 0.1883, 0.3113, 0.066], ["O", "4e", 0.2106, 0, 0], ["O", "4h", 0, 0.0998, 0.5], ["O", "4h", 0, 0.2988, 0.5], ["O", "4k", 0.25, 0.25, 0.0344], ["O", "8l", 0.1037, 0.1994, 0.5276], ["O", "8l", 0.1135, 0.3008, 0.8631], ["O", "8l", 0.1136, 0.0984, 0.8575], ["O", "8l", 0.1535, 0.0836, 0.3556], ["O", "8l", 0.1536, 0.3152, 0.3643], ["O", "8l", 0.2348, 0.3796, 0.0033]], "relaxed_in": "r²SCAN", "starting_structure": "a calculated one from the Materials Project"}, "ground_state": {"method": "r²SCAN", "program": "dft", "energy_above_hull_meV_per_atom": 13, "magnetic_order": "none"}, "notes_on_the_results": {"notes": ["Of the 1.36 that the ions add to the mean permittivity, 0.19 comes from the vibration at 452 cm⁻¹ (kinetic energy 66% O and 34% Si), 0.16 from that at 1084 cm⁻¹ (76% O and 24% Si) and 0.14 from that at 1094 cm⁻¹ (76% O and 24% Si). The polar vibrations' mean frequency, weighted by what each adds and taken over inverse squares, is 522 cm⁻¹. That leaves out those under 309 cm⁻¹, which together add only 0.05.", "The lowest optical vibration's kinetic energy is 77% O and 23% Si, and the highest one's 75% O and 25% Si.", "The remaining notes are on the crystal's structure and ground state.", "The crystal lies 13 meV per atom above another structure of this formula, a measured one (COD 9005017) in space group P3_221."]}, "run_times": {"this_property": ["r²SCAN DFPT Γ-point phonons, permittivity and Born charges with their ground state (48 atoms, 12 k-points, further k-points of its own for the field's response): 2.4 min on 16 vCPUs (AMD EPYC)."]}}